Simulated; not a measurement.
{"formula": "YBr2F", "space_group": "P6_3/mmc", "property": "refractive index and optical absorption", "method": {"name": "r²SCAN+rVV10 by independent particles, moved to HSE06's gap, without excitons, local fields, phonons or spin–orbit coupling", "program": "dft", "known_error": "In our tests on 54 crystals with direct gaps over 1.2 eV, it missed the refractive index measured below the gap by 3% on average, while Abbe numbers were about a quarter too high, and absorption near the edge was often only half the measured."}, "notes": ["Local fields would lower the index and the absorption most for light polarised perpendicular to its layers. In our tests on four layered semiconductors, that index less the one within the layers was 0.2 to 0.6 too high, so a large birefringence may be half the real one, and a small one many times too small or of the wrong sign.", "The onsets rest on HSE06's gap, which is too narrow in such halides, and leave out excitons, which lower a real edge and so take back part of that error. In our tests on five, that gap lay from 1.5 eV under the measured edge of absorption to 0.3 above it.", "The remaining notes are on the crystal's structure and ground state.", "The gap of a halide in r²SCAN+rVV10 is typically 25 to 35% too narrow, by our tests."], "caution": "Some of these results are doubtful; see the notes after them.", "values": {"refractive_index_at_long_wavelengths": 1.91, "electronic_permittivity": 3.63, "refractive_index_at_589_nm": 1.95, "birefringence_at_long_wavelengths": 0.001, "birefringence_at_589_nm": 0.002, "abbe_number": 32, "onset_of_direct_absorption_at_1_per_μm_eV": 5.11, "onset_above_band_gap_eV": 0.16, "onset_of_direct_absorption_at_10_per_μm_eV": 6.12, "direct_absorption_at_589_nm_per_μm": 0, "efficiency_of_an_ideal_solar_cell_0.5_μm_thick_by_direct_absorption_percent": 0.0}, "structure": {"cell": {"a": 3.953, "c": 13.991}, "sites": [["Y", "2b", 0, 0, 0.25], ["Br", "4f", "1/3", "2/3", 0.6124], ["F", "2c", "1/3", "2/3", 0.25]], "relaxed_in": "r²SCAN+rVV10", "starting_structure": "a calculated one, made by putting other elements into a structure from the Materials Project or the Crystallography Open Database and relaxing it with the learned potential PET-OMat"}, "ground_state": {"method": "r²SCAN+rVV10", "program": "dft", "energy_above_hull_meV_per_atom": 0, "magnetic_order": "none"}, "notes_on_the_results": {"notes": ["Every transition is moved up by 0.73 eV, which makes the least direct gap 4.95 eV, as in HSE06. That is also its band gap.", "The transition across r²SCAN+rVV10's least direct gap, at Γ, is forbidden or nearly so: its Kane energy 2|p|²/m is under 0.01 eV. The first transition at that point whose mean Kane energy is 1 eV or more lies 0.18 eV higher.", "The polarisations' onsets lie close together: their spread, from where one reaches 1 per μm to where all do, is 0.07 eV.", "Up to 12 eV, the mean ε₂, smoothed by 0.1 eV, has peaks of 7.9 at 7.4 eV and 4.7 at 11.3 eV.", "Spin–orbit coupling, which is left out, narrows the least direct gap by 0.14 eV, and may move the onsets by as much."]}, "run_times": {"this_property": ["HSE06 single point (8 atoms, 50 k-points): 6 s on 16 vCPUs (Intel Xeon).", "r²SCAN+rVV10 single point with independent-particle optics (8 atoms, 98 k-points, 78 bands, k·p interpolation between the k-points): 22 s on 4 vCPUs (AMD EPYC).", "r²SCAN+rVV10 single point with independent-particle optics (8 atoms, 98 k-points, 1 k-point for the optics, 29 empty bands): 7 s on 4 vCPUs (AMD EPYC).", "Together these used 3.5 vCPU-minutes."]}}